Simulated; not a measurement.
{"material": "amorphous Si₇₄Al₁₈Zr₈ oxynitride with 74% N", "family": "silicate glasses and oxynitrides", "design": {"base": "Si", "second": "Zr", "second_percent": 8, "third": "Al", "third_percent": 18, "fourth": null, "fourth_percent": 0, "nitrogen": 74}, "nominal_atomic_percent": {"Al": 7.52, "N": 43.09, "O": 15.14, "Si": 30.91, "Zr": 3.34}, "method": "One cell of this glass, which learned potentials quenched from the melt and DFT then relaxed. One cell's values scatter about the glass's. Springs kept the hot anions from pairing. So fast a quench leaves more disorder than a real glass has, and the composition may really crystallise or unmix. VASP then calculated the cells in r²SCAN+rVV10 at one k-point, without spin. A cell counts as relaxed if no force is over 0.15 eV/Å. A learned potential proposes how the ions follow a strain or a field, and directions in which it slides are pinned. That can leave one cell's modulus a fifth too high. The moduli are Voigt's averages, an upper bound. Neighbours are counted within 1.32 times the cation's usual distance to its three nearest anions, and their means are over the cations. The mean bond length averages each kind of bond's median. The formation energy is from the elements' crystals and molecules, whose runs had their own cutoff and k-meshes, with no correction. The electrons' responses are plain r²SCAN's. The spectrum is of independent electrons on a finer mesh, with the empty bands raised by HSE06's shift. Tauc's line is fitted where α is 30,000 to 200,000 per cm, and no gap is given where it ends well below the cells' lowest transitions. The index is at 633 nm, from ε∞ in a finite field, with that spectrum's dispersion.", "check_against_measurements": {"summary": "Against measurements on dense films and bulk glasses of oxides and oxynitrides, this method's mean error, and its root-mean-square error in a change, were: density 1% low and 5% (45 cases); Young's modulus 18% low and 21% (29 cases); index 1% high and 3% (34 cases); dielectric constant κ 3% low and 37% (76 cases); Tauc gap 13% low and 23% (31 cases, and 1 with no value). Over amorphous materials of all sorts, they were 1% high and 2% for 50 bond lengths, and 1% high and 13% for 53 coordination numbers. No formation energy or thermal conductivity was compared.", "properties": {"density": {"bar": "met", "least_change_taken_as_resolved": "12%"}, "Young's modulus": {"bar": "missed, with an error in a change of 21% (23% among films), against a bar of 11% and 64% for predicting no change", "least_change_taken_as_resolved": "26%"}, "refractive index": {"bar": "missed, with an error in a change of 4.1% among films, against a bar of 3.5% and 19% for predicting no change", "least_change_taken_as_resolved": "7%"}, "dielectric constant κ": {"bar": "missed, with an error in a change of 37% (45% among films), against a bar of 15% and 90% for predicting no change", "least_change_taken_as_resolved": "45%"}, "Tauc gap": {"bar": "missed, with an error in a change of 23%, against a bar of 9% and 39% for predicting no change", "least_change_taken_as_resolved": "26%"}, "mean bond length": {"bar": "missed, with an error in a change of 2.7% among films, against a bar of 2% and 22% for predicting no change", "least_change_taken_as_resolved": "4%"}, "mean coordination number": {"bar": "missed, with an error in a change of 13% (15% among films), against a bar of 10% and 69% for predicting no change", "least_change_taken_as_resolved": "17%"}}}, "atoms_in_the_cell": {"Al": 7, "N": 45, "O": 15, "Si": 32, "Zr": 4}, "density_g_per_cm3": 3.34, "youngs_modulus_gpa": 203.163, "mean_coordination": 4.163, "mean_bond_length_angstrom": 1.798, "formation_energy_ev_per_atom": -1.594, "bulk_modulus_gpa": 138.177, "shear_modulus_gpa": 80.945, "failures": [], "structure_from_the_learned_potential": {"cubic_cell_side_angstrom": 10.495, "positions_angstrom": {"Al": [[1.502, 3.37, 4.359], [8.28, 0.876, 1.842], [2.388, 8.864, 9.401], [7.325, 3.029, 3.852], [5.534, 2.138, 5.944], [0.9, 2.621, 7.638], [6.106, 9.615, 10.46]], "N": [[4.516, 8.6, 5.343], [4.094, 5.3, 4.979], [1.317, 7.385, 9.129], [0.863, 9.625, 2.255], [9.27, 6.482, 10.21], [0.544, 3.824, 1.158], [5.008, 3.88, 6.862], [9.106, 6.786, 5.097], [8.196, 7.837, 8.026], [6.147, 10.235, 3.658], [2.43, 5.294, 0.169], [4.765, 6.572, 0.609], [8.014, 2.753, 2.116], [1.722, 2.669, 9.32], [9.438, 2.571, 7.803], [1.738, 10.384, 10.223], [6.124, 5.882, 8.828], [8.744, 3.765, 10.327], [3.005, 5.81, 7.48], [8.849, 0.564, 3.514], [10.047, 3.294, 4.444], [10.321, 8.897, 6.492], [4.943, 1.771, 1.857], [1.942, 10.064, 5.185], [6.235, 6.57, 6.359], [9.86, 1.245, 0.781], [7.095, 0.636, 0.466], [3.533, 0.006, 3.473], [0.763, 6.819, 1.673], [4.857, 9.349, 1.33], [4.55, 0.634, 6.361], [8.399, 0.051, 7.54], [4.776, 3.893, 10.087], [6.833, 2.965, 8.776], [1.394, 0.786, 7.653], [7.052, 8.058, 10.458], [7.43, 1.684, 5.541], [7.689, 9.1, 5.296], [3.706, 8.973, 8.147], [8.371, 5.019, 7.544], [10.156, 1.001, 5.748], [7.187, 4.574, 4.783], [9.54, 9.421, 10.231], [1.652, 5.027, 3.523], [4.179, 4.462, 2.306]], "O": [[3.833, 1.076, 8.969], [1.987, 3.559, 6.242], [5.54, 2.698, 4.18], [3.549, 7.115, 2.864], [1.007, 1.451, 3.432], [7.028, 5.388, 0.919], [0.892, 7.739, 4.21], [9.139, 8.197, 2.845], [3.085, 2.706, 4.003], [2.718, 8.052, 0.542], [0.702, 4.786, 8.729], [9.306, 5.233, 2.267], [5.966, 10.167, 8.76], [6.65, 7.494, 3.662], [0.59, 6.243, 6.568]], "Si": [[1.631, 6.818, 0.222], [3.677, 10.132, 5.199], [8.623, 9.015, 6.9], [6.302, 6.552, 10.45], [10.04, 1.603, 4.192], [7.542, 0.225, 4.524], [0.785, 10.367, 6.384], [0.501, 5.2, 2.254], [4.882, 0.149, 2.452], [1.388, 6.112, 8.023], [0.298, 8.078, 2.716], [0.33, 10.258, 0.647], [4.052, 4.995, 0.644], [3.363, 4.542, 6.409], [4.085, 7.847, 1.478], [8.393, 3.695, 8.608], [8.209, 7.76, 4.09], [5.591, 4.159, 8.616], [1.825, 10.478, 3.475], [4.322, 2.88, 3.005], [1.375, 4.049, 10.134], [3.321, 5.559, 3.409], [8.658, 5.365, 0.704], [5.987, 8.718, 4.563], [2.205, 1.086, 9.14], [8.798, 1.432, 6.676], [4.566, 10.473, 8.005], [7.345, 6.383, 7.68], [5.787, 5.147, 5.541], [9.556, 2.919, 1.082], [8.658, 7.956, 9.81], [0.096, 7.473, 5.605]], "Zr": [[6.383, 2.735, 0.493], [9.046, 4.791, 5.583], [4.385, 7.358, 7.083], [8.565, 0.635, 9.476]]}}, "structure_relaxed_by_dft": {"cubic_cell_side_angstrom": 10.491, "positions_angstrom": {"Al": [[1.505, 3.329, 4.331], [8.255, 0.871, 1.819], [2.344, 8.837, 9.373], [7.378, 3.043, 3.857], [5.533, 2.145, 5.927], [0.904, 2.716, 7.689], [6.125, 9.611, 10.427]], "N": [[4.516, 8.589, 5.356], [4.111, 5.319, 4.967], [1.293, 7.344, 9.134], [0.882, 9.621, 2.283], [9.282, 6.456, 10.212], [0.543, 3.833, 1.187], [5.006, 3.885, 6.847], [9.101, 6.786, 5.117], [8.189, 7.846, 8.041], [6.14, 10.214, 3.661], [2.42, 5.293, 0.164], [4.759, 6.572, 0.609], [8.019, 2.75, 2.11], [1.714, 2.644, 9.382], [9.441, 2.613, 7.754], [1.726, 10.355, 10.211], [6.087, 5.915, 8.798], [8.752, 3.724, 10.315], [2.997, 5.803, 7.46], [8.821, 0.559, 3.484], [10.024, 3.283, 4.404], [10.32, 8.9, 6.524], [4.97, 1.771, 1.842], [1.946, 10.084, 5.201], [6.246, 6.606, 6.326], [9.894, 1.242, 0.84], [7.138, 0.664, 0.368], [3.537, 10.49, 3.47], [0.766, 6.816, 1.7], [4.869, 9.357, 1.311], [4.544, 0.646, 6.346], [8.387, 0.073, 7.589], [4.775, 3.898, 10.082], [6.831, 3.009, 8.755], [1.327, 0.847, 7.661], [7.072, 8.042, 10.486], [7.423, 1.68, 5.543], [7.688, 9.101, 5.314], [3.562, 8.986, 8.026], [8.368, 5.057, 7.55], [10.099, 0.95, 5.717], [7.233, 4.585, 4.804], [9.554, 9.409, 10.245], [1.653, 5.022, 3.545], [4.167, 4.463, 2.304]], "O": [[3.808, 1.058, 8.947], [1.985, 3.559, 6.243], [5.577, 2.721, 4.166], [3.541, 7.116, 2.85], [1.018, 1.459, 3.456], [7.008, 5.333, 0.868], [0.904, 7.737, 4.244], [9.153, 8.197, 2.869], [3.114, 2.707, 4.01], [2.71, 8.048, 0.525], [0.728, 4.719, 8.688], [9.282, 5.231, 2.263], [5.863, 10.005, 8.716], [6.657, 7.486, 3.658], [0.587, 6.232, 6.568]], "Si": [[1.614, 6.809, 0.237], [3.682, 10.121, 5.2], [8.618, 9.036, 6.928], [6.288, 6.552, 10.438], [10.016, 1.588, 4.177], [7.535, 0.217, 4.518], [0.772, 10.384, 6.391], [0.493, 5.199, 2.288], [4.886, 0.151, 2.447], [1.389, 6.089, 8.018], [0.316, 8.078, 2.747], [0.349, 10.243, 0.683], [4.043, 4.992, 0.645], [3.372, 4.541, 6.38], [4.083, 7.859, 1.466], [8.392, 3.72, 8.588], [8.211, 7.751, 4.104], [5.57, 4.175, 8.601], [1.838, 10.475, 3.494], [4.348, 2.878, 2.997], [1.378, 4.031, 10.166], [3.319, 5.562, 3.411], [8.649, 5.346, 0.704], [5.982, 8.7, 4.575], [2.181, 1.072, 9.137], [8.785, 1.429, 6.67], [4.504, 10.447, 7.963], [7.331, 6.412, 7.66], [5.811, 5.173, 5.52], [9.56, 2.916, 1.124], [8.667, 7.935, 9.812], [0.082, 7.481, 5.628]], "Zr": [[6.427, 2.783, 0.463], [9.089, 4.793, 5.618], [4.38, 7.35, 7.112], [8.711, 0.682, 9.492]]}}, "run_times": ["melt and quench on the learned potential PET-MAD-S 1.6 (with VASP's single points, to correct its pressure), 6 runs (98 to 103 atoms): 4,735 to 6,221 s each on 4 vCPUs (AMD EPYC).", "r²SCAN+rVV10 relaxation in VASP, 6 runs (98 to 103 atoms): 179 to 377 s each on 16 vCPUs (AMD EPYC, Intel Xeon).", "r²SCAN response to a field in VASP, 4 runs (98 to 103 atoms): 881 to 1,538 s each on 16 vCPUs (AMD EPYC).", "r²SCAN+rVV10 force constants in VASP, 4 runs (98 to 103 atoms): 222 to 650 s each on 16 vCPUs (AMD EPYC, Intel Xeon).", "r²SCAN+rVV10 elastic constants in VASP, 6 runs (98 to 103 atoms): 608 to 853 s each on 16 vCPUs (AMD EPYC, Intel Xeon).", "HSE06 levels in VASP, 4 runs (98 to 103 atoms): 86 to 134 s each on 16 vCPUs (AMD EPYC, Intel Xeon).", "r²SCAN optical spectrum in VASP, 4 runs (98 to 103 atoms): 488 to 581 s each on 16 vCPUs (AMD EPYC, Intel Xeon)."]}